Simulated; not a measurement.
{"formula": "LiHoSe2", "space_group": "R-3m", "property": "dielectric response", "method": {"name": "r²SCAN perturbation theory, at 0 K", "program": "our DFT code", "known_error": "In our tests against measurements, in r²SCAN, electronic permittivities of main-group and closed-shell compounds were typically 4% too high (65 crystals), and static ones under 20 were 4% off (85, mostly measured at room temperature), but no tested crystal had 4f in the core without being an oxide."}, "notes": ["The indices and the reflectance, at normal incidence, hold well below the gap and above the vibrations, and the polarisability is by Clausius and Mossotti's relation. A single permittivity is a mean over directions, and the single index and the reflectance follow from the mean electronic permittivity. The principal indices are listed lowest first, and the birefringence is their spread.", "Tensors have x along a and y in the plane of a and b, and a Born tensor is that of the atom at its site's listed position, with a row for each direction of the field.", "The listed frequencies are harmonic, at Γ and transverse, with each degenerate set given once. Stability away from Γ wasn't calculated.", "The remaining notes are on the crystal's structure and ground state.", "Ho is calculated as trivalent, with its 4f electrons held in the core, so their moment and levels are left out. Its PAW file is pslibrary's, regenerated with an added f projector that was set by agreement with VASP.", "The gap in r²SCAN is typically 20 to 30% too narrow, by our tests."], "caution": "Some of these results are doubtful; see the notes after them.", "values": {"static_permittivity": 18.9, "electronic_permittivity": 6.06, "ionic_permittivity": 12.9, "refractive_index": 2.46, "principal_refractive_indices": [2.307, 2.535, 2.535], "birefringence": 0.228, "reflectance_below_the_gap": 0.178, "electronic_polarisability_Å3_per_formula_unit": 13.7, "static_permittivity_tensor": [[20.1, 0, 0], [0, 20.1, 0], [0, 0, 16.7]], "electronic_permittivity_tensor": [[6.43, 0, 0], [0, 6.43, 0], [0, 0, 5.32]], "born_charges_e": [{"site": "Li", "mean": 1.42, "tensor": [[1.25, 0, 0], [0, 1.25, 0], [0, 0, 1.75]]}, {"site": "Ho", "mean": 3.56, "tensor": [[4.21, 0, 0], [0, 4.21, 0], [0, 0, 2.27]]}, {"site": "Se", "mean": -2.49, "tensor": [[-2.73, 0, 0], [0, -2.73, 0], [0, 0, -2.01]]}], "infrared_active_frequencies_cm-1": [118, 146, 153, 251], "permittivity_that_each_adds": [2.55, 3.25, 6.54, 0.53], "other_optical_frequencies_cm-1": [132, 173], "highest_polar_longitudinal_frequency_cm-1": 316}, "structure": {"cell": {"a": 4.036, "c": 19.444}, "sites": [["Li", "3a", 0, 0, 0], ["Ho", "3b", 0, 0, 0.5], ["Se", "6c", 0, 0, 0.2501]], "relaxed_in": "r²SCAN", "starting_structure": "a calculated one from the Materials Project"}, "ground_state": {"method": "r²SCAN", "program": "our DFT code", "energy_above_hull_meV_per_atom": 0, "magnetic_order_without_4f_moments": "none"}, "notes_on_the_results": {"notes": ["The k-mesh may be coarse for the vibrations. It wasn't refined further, since a small error in their forces would change the static permittivity by under 4%.", "Of the 12.9 that the ions add to the mean permittivity, 6.54 comes from the vibration at 153 cm⁻¹ (kinetic energy 83% Li and 14% Se), 3.25 from that at 146 cm⁻¹ (46% Se, 33% Ho and 21% Li) and 2.55 from that at 118 cm⁻¹ (47% Ho, 39% Se and 14% Li). The polar vibrations' mean frequency, weighted by what each adds and taken over inverse squares, is 144 cm⁻¹.", "The lowest optical vibration's kinetic energy is 47% Ho, 39% Se and 14% Li, and the highest one's 77% Li and 17% Ho.", "The structure's symmetry forbids piezoelectricity.", "The remaining notes are on the crystal's structure and ground state.", "Learned potentials relaxed some other structures of this formula and put them higher, and DFT didn't calculate them, so one may still be lower."]}, "run_times": {"this_property": ["Our DFT code, r²SCAN DFPT Γ-point phonons, permittivity and Born charges with their ground state (4 atoms, 108 k-points, 864-point k-mesh for the field's response in a reduced basis, 1,176-point k-mesh for the sum of the electric susceptibility): 4.2 min on 4 vCPUs (AMD EPYC)."]}}